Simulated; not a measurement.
{"formula": "Mg2Pt3CuSi4", "space_group": "P-4m2", "property": "orbital make-up of the electronic states", "method": {"name": "r²SCAN, with Löwdin's projections of the states", "program": "our DFT code", "known_error": "In our tests on 61 crystals, our DFT code and VASP agreed within 0.05 eV on a centre and 1 point on a share nine times in ten, but another choice of orbitals often changes a share by 10 to 60% of itself, and typically moves a centre by 0.1 eV, or by 0.3 for an early metal's d and 0.7 for a metal's p."}, "notes": ["Our DFT code projects the states on free atoms' orbitals, made orthogonal by Löwdin's method, and our own script averages over energy, so counts and shares are approximate.", "A shell's centre is the mean energy of the middle 80% of its filled states, over all its element's atoms, and its marks are the means around their 10% and 90% points. Its count includes its share of the bonds, so a formally empty shell has one too.", "Energies are from the Fermi level, and states are counted down to −12 eV, or −17 for Si 3p. A shell may have gaps between its marks, so its centre is a mean and needn't be a level. Weight in a distant band can pull a mark far out, and the centre too.", "Densities of states are of both spins, and are converged to about 5%, except beside narrow peaks and in dips. Those at the Fermi level are averaged over about 0.1 eV, so beside a steep edge they take in its tail.", "The rest of the states lies in shells that aren't named, such as most elements' outer s, or in no orbital, as between the atoms. Most metals' empty p shells aren't projected on, so their neighbours' counts and shares take in part of that weight.", "These states are calculated without spin–orbit coupling, which would split Pt 5d."], "structure": {"cell": {"a": 3.859, "c": 10.648}, "sites": [["Mg", "2g", 0, 0.5, 0.2349], ["Pt", "1a", 0, 0, 0], ["Pt", "2g", 0, 0.5, 0.6384], ["Cu", "1b", 0.5, 0.5, 0], ["Si", "1c", 0.5, 0.5, 0.5], ["Si", "1d", 0, 0, 0.5], ["Si", "2g", 0, 0.5, 0.862]], "relaxed_in": "r²SCAN", "starting_structure": "a calculated one from the Alexandria database"}, "values": {"filled_shells": {"Pt 5d": {"electrons_per_atom": 9.0, "centre_eV": -4.79, "lower_mark_eV": -6.9, "upper_mark_eV": -2.4}, "Cu 3d": {"electrons_per_atom": 9.7, "centre_eV": -3.73, "lower_mark_eV": -5.3, "upper_mark_eV": -2.6}, "Si 3p": {"electrons_per_atom": 3.1, "centre_eV": -4.41, "lower_mark_eV": -8.2, "upper_mark_eV": -0.6}}, "states_at_the_fermi_level_per_eV_per_atom": 0.41, "mean_states_per_eV_per_atom_in_ranges_from_the_fermi_level": {"−1.5 to 0 eV": 0.39, "−0.3 to 0 eV": 0.44, "0 to 0.3 eV": 0.38, "0 to 1.5 eV": 0.29}, "shares_at_the_fermi_level_percent": {"Si 3p": 48, "Pt 5d": 23, "Cu 3d": 4, "the rest": 24}, "states_at_the_fermi_level_per_eV_per_atom_of_its_element": {"Pt 5d": 0.32, "Cu 3d": 0.19, "Si 3p": 0.5}}, "ground_state": {"method": "r²SCAN", "program": "our DFT code", "energy_above_hull_meV_per_atom": 98, "magnetic_order": "none"}, "notes_on_the_results": {"notes": ["Within 1.5 eV of the Fermi level the density of states, per eV and atom and averaged over about 0.1 eV, is highest (0.49) at −0.40 eV. It stays above half of that from −1.53 to +1.13 eV, which reaches beyond those 1.5 eV. Within 1.5 eV of the Fermi level it is lowest (0.17) at +1.40 eV."]}, "run_times": {"this_property": ["Our DFT code, r²SCAN single point with density of states (10 atoms, 324 k-points, 2,023-point k-mesh for the density of states): 15 s on 16 vCPUs (AMD EPYC)."]}}